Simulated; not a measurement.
{"formula": "Y4PdS3", "space_group": "Cmmm", "property": "electric field gradients and quadrupole couplings", "method": {"name": "r²SCAN", "program": "dft", "known_error": "In our tests on 74 crystals, 83 quadrupole couplings of various elements lay typically 10% from the measured ones, and within 25% four times in five, though small ones can be far off."}, "notes": ["The gradients are for atoms at rest. Vzz is the tensor's principal value of largest size. A coupling is the size of eQVzz/h, for the isotope's tabulated quadrupole moment Q (Stone, IAEA, INDC(NDS)-0833, 2021). A site's number counts its element's sites in the structure's order."], "caution": "Some of these results are doubtful; see the notes after them.", "values": {"sites": {"Y1": {"Vzz_1e21_V_per_m2": 1.8, "asymmetry": 0.39}, "Y2": {"Vzz_1e21_V_per_m2": -3.42, "asymmetry": 0.29}, "Pd": {"Vzz_1e21_V_per_m2": null}, "S1": {"Vzz_1e21_V_per_m2": -0.97, "asymmetry": 0.25, "Vzz_axis": "along a", "isotope": "33S", "quadrupole_coupling_size_MHz": 1.63, "highest_NQR_line_MHz": 0.823}, "S2": {"Vzz_1e21_V_per_m2": 1.39, "asymmetry": 0.9, "Vzz_axis": "at 53° to its shortest bond (to Y)", "isotope": "33S", "quadrupole_coupling_size_MHz": 2.33, "highest_NQR_line_MHz": 1.31}}}, "structure": {"cell": {"a": 8.008, "b": 11.254, "c": 3.901}, "sites": [["Y", "4g", 0.2504, 0, 0], ["Y", "4j", 0, 0.2476, 0.5], ["Pd", "2c", 0.5, 0, 0.5], ["S", "2d", 0, 0, 0.5], ["S", "4e", 0.25, 0.25, 0]], "relaxed_in": "r²SCAN", "starting_structure": "a calculated one from the Alexandria database"}, "ground_state": {"method": "r²SCAN", "program": "dft", "energy_above_hull_meV_per_atom": 42, "magnetic_order": "none"}, "notes_on_the_results": {"notes": ["In 10²¹ V/m², Vzz comes out as −7.3 (asymmetry 0.68) at Pd. That isn't given as a value, since it's what is left of large parts that cancel, on which our codes have disagreed.", "By Löwdin's projections, S1's p orbital along the axis of Vzz holds 1.57 electrons, and the two across it 1.57 each on average; S2's p orbital along the axis of Vzz holds 1.57 electrons, and the two across it 1.58 each on average. These counts move charge from anions to cations, so they compare only between sites with like neighbours, and to about 0.03 electron. In our tests an imbalance of under 0.2 electron followed the gradient poorly.", "At Y1 and Y2, a coarser mesh of k-points may change the gradient by up to a quarter, or by 0.04 × 10²¹ V/m² where it is small.", "Where the asymmetry is near 1, Vzz's sign and axis say little."]}, "run_times": {"this_property": ["r²SCAN single point with electric field gradients, 2 runs (8 atoms): 10 s (1,024 k-points) and 17 s (2,200 k-points) on 16 vCPUs (AMD EPYC).", "r²SCAN single point (8 atoms, 540 k-points): 22 s on 4 vCPUs (AMD EPYC).", "Together these used 8.7 vCPU-minutes."]}}